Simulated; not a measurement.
{"formula": "Sr4LaMn5O13", "space_group": "P2/m", "property": "magnetic ground state among collinear orders", "method": {"name": "r²SCAN+U (U = 1.7 eV on Mn)", "program": "dft", "known_error": "On oxides and halides with a U in our tests, it told rightly whether a magnet has a net moment or is an antiferromagnet in 158 of 184, missed measured ordered moments by 0.3 μB on average, and gave an order to 10 of 11 that really have none. Its competing phases and elements may have used any of our builds. Put on one zero, their energies agreed within 0.13 meV per atom in nine of ten, but about one magnetic run in fifty ended in another state."}, "notes": ["The moments are spins alone, and a site's is that within a sphere whose radius is about 0.4 of its atom's shortest bond.", "A label such as Mn1 counts that element's sites, in the structure's order.", "The polarisation is averaged over about 0.1 eV."], "caution": "Some of these results are doubtful; see the notes after them.", "structure": {"cell": {"a": 8.702, "b": 3.826, "c": 8.67, "beta": 90.83}, "sites": [["Sr", "2m", 0.2066, 0, 0.3888], ["Sr", "2m", 0.3982, 0, 0.8132], ["La", "1a", 0, 0, 0], ["Mn", "1h", 0.5, 0.5, 0.5], ["Mn", "2n", 0.1066, 0.5, 0.6964], ["Mn", "2n", 0.3025, 0.5, 0.1054], ["O", "1e", 0.5, 0.5, 0], ["O", "2m", 0.0899, 0, 0.6695], ["O", "2m", 0.2921, 0, 0.1018], ["O", "2n", 0.093, 0.5, 0.2153], ["O", "2n", 0.1899, 0.5, 0.915], ["O", "2n", 0.3013, 0.5, 0.587], ["O", "2n", 0.4108, 0.5, 0.3034]], "relaxed_in": "r²SCAN+U (U = 1.7 eV on Mn)", "starting_structure": "a calculated one from the Materials Project"}, "values": {"magnetic_order": "ferrimagnetic", "kind_of_order_is_decided_in_this_method": false, "net_moment_μB_per_formula_unit": 12.0, "magnetisation_T": 0.48, "site_moments_μB": {"Mn1": -2.87, "Mn2": 3.34, "Mn3": 3.16, "O1": -0.04}, "spin_polarisation_at_fermi_level_percent": 100, "whole_band_gap_of_the_insulating_spin_eV": 2.85, "list_of_orders": [{"order": "the ground state's order (spins opposed in none of the Mn1–Mn1 pairs at 3.82 Å, none of the Mn2–Mn2 pairs at 3.82 Å, all of the Mn1–Mn3 pairs at 3.83 Å, none of the Mn2–Mn2 pairs at 3.86 Å and all of the Mn1–Mn2 pairs at 3.86 Å)", "energy_meV_per_magnetic_atom": -10.6}, {"order": "spins opposed in none of the Mn1–Mn1 pairs at 3.82 Å, none of the Mn2–Mn2 pairs at 3.82 Å, half of the Mn1–Mn3 pairs at 3.83 Å, all of the Mn2–Mn2 pairs at 3.86 Å and half of the Mn1–Mn2 pairs at 3.86 Å", "energy_meV_per_magnetic_atom": -7.9}, {"order": "parallel spins", "energy_meV_per_magnetic_atom": 0}, {"order": "spins opposed in all of the Mn1–Mn1 pairs at 3.82 Å, all of the Mn2–Mn2 pairs at 3.82 Å, all of the Mn1–Mn3 pairs at 3.83 Å, all of the Mn2–Mn2 pairs at 3.86 Å and all of the Mn1–Mn2 pairs at 3.86 Å", "energy_meV_per_magnetic_atom": 222}]}, "ground_state": {"method": "r²SCAN+U", "program": "dft", "energy_above_hull_meV_per_atom": 41}, "notes_on_the_results": {"notes": ["By their coarse meshes of k-points, the list's energies can be several meV off.", "The magnetic order is undecided, since the lowest states are too close to rank with confidence. One of them has opposed spins and no net moment, and the values are for another. Spins are opposed in all of the Mn1–Mn3 pairs at 3.81 Å and in none of the Mn1–Mn1 pairs at 3.83 Å. The pairs that O bridges at over 140° are Mn–O–Mn at 3.81 Å (176°) and 3.85 Å (174°), all opposed; and Mn–O–Mn at 3.83 to 3.98 Å (164 to 180°), all parallel.", "This is the lowest state found from 40 collinear starts. The list's distances and energies, per Mn, are from rougher runs with fewer k-points, on the structure relaxed from parallel spins. With the two compared states relaxed and with the full k-points, this state lies 13.4 meV per Mn below parallel spins. The list leaves out further states, from +18.9 up.", "The electrons with a U may settle in several states, and this is the lowest that a search found in this cell.", "It is a half-metal, with its gap in the minority spin.", "The crystal comes out as a metal with its U, which suits insulators: a U favours moments, and an order of charges or orbitals that would open a gap can be missed."]}}